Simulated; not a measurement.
{"what": "The passage of one Zn atom through monolayer 1H-MoSe₂ with a vacancy of one Mo and three of its Se neighbours (cut from the upper face).", "series": ["Metals through monolayer 1H-MoSe₂ with a vacancy of one Mo and three of its Se neighbours (cut from the upper face) (the metal changes)", "Zn through openings in monolayer 1H-MoSe₂ (the opening changes)"], "method": "Plane-wave PAW DFT in our DFT code, with a smooth cutoff about 450 eV, Gaussian smearing of 0.01 eV, a dipole correction and a search for lower electronic states at each minimum and top. Structures, and every value that names no other method, are from r²SCAN+rVV10 on Γ alone, at its own lattice constant. The values of HSE06+rVV10, rev-vdW-DF2, RPBE are single points at those structures, and not their own minima or saddles. HSE06's rVV10 has our DFT code's own fitted damping. RPBE has no dispersion. Each value under energies includes the change that r²SCAN+rVV10 gave on a Γ-centred 3×3 k-mesh. The periodic cell is neutral, with one guest, and the sheet free-standing, with no substrate, metal film or field. Energies are static, with no zero-point or thermal terms, and with collinear spin and no spin–orbit coupling.", "search": "The learned potential PET-MAD-S 1.6 proposed the structures: it dropped the atom on up to ten spots of each face (or of one, where they're alike) and put it at 16 random places in the sheet, all within 2.5 Å of the defect's middle, and relaxed 5 ways through, of which 3 had their minima relaxed in DFT. The minima and tops given here were then relaxed in r²SCAN+rVV10, with every atom free and the cell fixed, the tops by a climbing elastic band. The atom was also dropped into the widest channel in r²SCAN+rVV10 itself. The path is the lowest over all those hops, which may be joined through copies by symmetry. Hops that looked far lower than the highest weren't climbed. No path was tried on which the atom stays behind in place of one of the sheet's, so a lower route may exist.", "lab_check": "The barriers are unchecked, as we found no measured one for a metal's passage through a known opening. Against related measurements, mostly on supported sheets or bulk crystals, r²SCAN+rVV10 missed two of our marks. Taking a top under the free atom's energy plus 0.3 eV as passable, it gave 4 of 5 reported outcomes (3 of them inferred with DFT's help), but not the only one that was blocked, Au at bilayer silica. For K on graphene it gave a binding 46% (0.46 eV) stronger, and a height just over 7% lower, than those on graphite, against marks of 25% and 7%. It met our marks on 6 bond lengths in graphene's holes (1.2% off on average; 4 are EXAFS fits of N-doped carbon powders) and on adatoms' sites and magnetism (5 of 6 right, but not Co's site).", "known_errors": "The search can miss a lower path or minimum. A second one, with other random starts and twice the effort, moved 5 of 58 random cases' barriers by over 0.1 eV: one down by 0.4 eV (53%), and four up by 8 to 14%. Another learned potential led DFT to a barrier over 0.1 eV lower in 2 of 27 (by 4 to 5%), and to such a deeper minimum in 1 of 28 (by 7% of its binding). Cells about twice as large moved 10 barriers by 0.05 eV on average (1.5% of their mean, but 45% of the smallest), and their binding energies by up to 7%, though the cases that depend most on the k-mesh weren't among them. In 4 cases VASP, on the same structures, differed by up to 0.02 eV in the barrier (at most 8%) and up to 0.13 eV in the binding energy (29% of that one).", "definitions": "A minimum counts if the guest has pulled none of the sheet's atoms from its place and lies within 3.3 Å of the defect's axis, or else only where no other was found. A landing is the lowest such one that an atom dropped from that side relaxed into, which can lie within the sheet, or at which the proposed paths stopped at over 2.2 Å from the middle on that side, if the way from there has the same top. A barrier is the path's top over that landing, so it leaves out the energy to get away again afterwards. The binding energy is the free atom's and the empty sheet's, less that of the deepest minimum that counts, which needn't lie on the path. A height is over the sheet's middle plane, as that lies about the atom. The solid metal is hcp Zn.", "empty_sheet": {"cell": "Mo26Se51", "unstrained_lattice_constant_A": 3.304, "faces_are_alike": false, "widest_straight_channel_radius_to_the_nuclei_A": 1.8, "cell_moment_muB": {"r²SCAN+rVV10": 0.0, "HSE06+rVV10": 0.0, "rev-vdW-DF2": 0.0, "RPBE": 0.0}, "highest_filled_and_lowest_empty_level_from_the_upper_vacuum_eV": {"r²SCAN+rVV10": [-5.38, -4.5], "HSE06+rVV10": [-5.7, -4.41]}, "about": "This is the lowest form that was found from starts near the plain cut. One whose atoms have hopped to other sites could be lower.", "largest_move_as_the_opening_relaxed_A": 2.61, "rebuilt": "Its lowest form that was found, which is used here, has moved one Se from a height of -1.7 to 0.9 Å."}, "free_atom_moment_muB": {"r²SCAN+rVV10": 0.0, "HSE06+rVV10": 0.0, "rev-vdW-DF2": 0.0, "RPBE": 0.0}, "outcome": "In r²SCAN+rVV10 the opening holds the atom 1.7 eV more tightly than the perfect sheet does, so getting away costs more than passing.", "energies": {"barrier_from_above_eV": {"r²SCAN+rVV10": 0.19, "HSE06+rVV10": 0.2, "rev-vdW-DF2": 0.21, "RPBE": 0.18}, "barrier_from_below_eV": {"r²SCAN+rVV10": 0.07, "HSE06+rVV10": 0.01, "rev-vdW-DF2": 0.09, "RPBE": 0.05}, "binding_energy_eV": {"r²SCAN+rVV10": 1.87, "HSE06+rVV10": 1.87, "rev-vdW-DF2": 1.33, "RPBE": 0.93}, "top_over_the_free_atom_eV": {"r²SCAN+rVV10": -1.69, "HSE06+rVV10": -1.67, "rev-vdW-DF2": -1.12, "RPBE": -0.75}, "deepest_minimum_over_the_solid_metal_eV": {"r²SCAN+rVV10": -0.19}, "top_over_the_solid_metal_eV": {"r²SCAN+rVV10": 0.0}, "deepest_minimum_over_an_adatom_on_the_perfect_sheet_eV": {"r²SCAN+rVV10": -1.67, "HSE06+rVV10": -1.64, "rev-vdW-DF2": -1.18, "RPBE": -1.06}, "top_over_an_adatom_on_the_perfect_sheet_eV": {"r²SCAN+rVV10": -1.49, "HSE06+rVV10": -1.44, "rev-vdW-DF2": -0.97, "RPBE": -0.89}}, "agreement": {"barrier_from_above": "The 4 functionals span 0.03 eV (16% of r²SCAN+rVV10's value), and agree on the sign.", "binding_energy": "The 4 functionals span 0.94 eV (50% of r²SCAN+rVV10's value), and agree on the sign.", "top_over_the_free_atom": "The 4 functionals span 0.94 eV (56% of r²SCAN+rVV10's value), and agree on the sign."}, "landing_from_above": {"height_A": 0.18, "nearest_neighbours_A": {"Se": [2.44, 2.47, 2.47], "Mo": [2.77, 2.77]}, "guest_hirshfeld_moment_muB": 0.0, "guest_bader_charge_e": 0.44, "largest_move_of_a_sheet_atom_A": 0.47, "cell_moment_muB": {"r²SCAN+rVV10": 0.0, "HSE06+rVV10": 0.0, "rev-vdW-DF2": 0.0, "RPBE": 0.0}, "highest_filled_and_lowest_empty_level_from_the_upper_vacuum_eV": {"r²SCAN+rVV10": [-5.43, -4.78], "HSE06+rVV10": [-5.75, -4.68]}}, "landing_from_below": {"height_A": -1.04, "nearest_neighbours_A": {"Se": [2.45, 2.45, 2.48], "Mo": [2.73, 2.73]}, "guest_hirshfeld_moment_muB": 0.0, "guest_bader_charge_e": 0.44, "largest_move_of_a_sheet_atom_A": 0.67, "cell_moment_muB": {"r²SCAN+rVV10": 0.0, "HSE06+rVV10": 0.0, "rev-vdW-DF2": 0.0, "RPBE": 0.0}, "highest_filled_and_lowest_empty_level_from_the_upper_vacuum_eV": {"r²SCAN+rVV10": [-5.36, -4.76], "HSE06+rVV10": [-5.62, -4.7]}}, "top_of_the_path": {"height_A": -0.4, "nearest_neighbours_A": {"Se": [2.32, 2.39, 2.39]}, "guest_hirshfeld_moment_muB": 0.0, "guest_bader_charge_e": 0.56, "largest_move_of_a_sheet_atom_A": 0.69, "cell_moment_muB": {"r²SCAN+rVV10": 0.0, "HSE06+rVV10": 0.0, "rev-vdW-DF2": 0.0, "RPBE": 0.0}, "highest_filled_and_lowest_empty_level_from_the_upper_vacuum_eV": {"r²SCAN+rVV10": [-5.41, -4.81], "HSE06+rVV10": [-5.62, -4.73]}, "energy_of_bending_the_sheet_alone_eV": 1.01}, "path": {"about": "From above to below, in r²SCAN+rVV10, without the finer mesh. Energies count from the landing from above, and the images' include the smearing's entropy.", "steps": [{"minimum_eV": 0.0, "height_A": 0.18, "nearest_neighbours_A": {"Se": [2.44, 2.47, 2.47], "Mo": [2.77, 2.77]}}, {"hop": "climbed", "top_eV": 0.2, "images_height_A": [0.18, -0.09, -0.4, -0.62, -1.04], "images_eV": [0.0, 0.09, 0.2, 0.17, 0.13], "images_cell_moment_muB": [0.0, 0.0, 0.0, 0.0, 0.0]}, {"minimum_eV": 0.13, "height_A": -1.04, "nearest_neighbours_A": {"Se": [2.45, 2.45, 2.48], "Mo": [2.73, 2.73]}}], "crosses_this_far_from_the_axis_A": 0.3, "higher_paths_tops_eV": [0.61]}, "structures": {"about": "Cartesian positions in Å, from r²SCAN+rVV10, of the guest and of 24 of the sheet's atoms about its way.", "cell": [[14.866, 8.583, 0.0], [-14.866, 8.583, 0.0], [0.0, 0.0, 17.0]], "empty": ["Mo 3.38 0.04 -0.09", "Se 4.93 -0.96 1.61", "Se -3.30 1.85 1.64", "Se -3.29 1.95 -1.73", "Se 1.49 -0.78 -1.33", "Mo -1.69 2.83 -0.02", "Se 0.00 1.38 0.90", "Se -1.67 4.69 1.64", "Se -1.63 4.73 -1.67", "Mo 1.69 2.83 -0.02", "Se 3.30 1.85 1.64", "Se 3.29 1.95 -1.73", "Se 1.67 4.68 1.64", "Se 1.63 4.73 -1.67", "Mo -1.67 -2.89 -0.21", "Se 0.00 -3.60 1.54", "Se 0.00 -3.84 -1.81", "Mo 1.67 -2.88 -0.21", "Se 3.24 -3.75 1.56", "Se -3.24 -3.75 1.56", "Se -4.93 -0.96 1.61", "Se -4.98 -0.91 -1.74", "Mo -3.38 0.04 -0.09", "Se -1.49 -0.77 -1.32"], "landing_from_above": ["Zn 0.01 -0.62 0.17", "Mo 3.33 -0.02 -0.14", "Se 4.89 -0.97 1.60", "Se -3.29 1.81 1.61", "Se -3.25 1.96 -1.71", "Se 1.61 -0.81 -1.70", "Mo -1.65 2.84 0.01", "Se 0.00 1.52 1.34", "Se -1.67 4.69 1.66", "Se -1.61 4.72 -1.68", "Mo 1.65 2.84 0.01", "Se 3.29 1.80 1.61", "Se 3.25 1.96 -1.71", "Se 1.66 4.69 1.66", "Se 1.61 4.72 -1.67", "Mo -1.64 -2.83 -0.15", "Se 0.00 -3.66 1.57", "Se 0.00 -3.83 -1.77", "Mo 1.64 -2.83 -0.15", "Se 3.24 -3.72 1.57", "Se -3.24 -3.72 1.57", "Se -4.89 -0.97 1.60", "Se -4.98 -0.92 -1.74", "Mo -3.33 -0.02 -0.13", "Se -1.61 -0.81 -1.70"], "landing_from_below": ["Zn 0.00 0.80 -0.82", "Mo 3.33 0.01 -0.14", "Se 4.89 -0.96 1.59", "Se -3.28 1.82 1.61", "Se -3.24 1.97 -1.71", "Se 1.61 -0.85 -1.65", "Mo -1.62 2.83 0.01", "Se 0.00 1.59 1.53", "Se -1.66 4.69 1.67", "Se -1.60 4.72 -1.66", "Mo 1.62 2.84 0.01", "Se 3.28 1.82 1.61", "Se 3.24 1.97 -1.71", "Se 1.66 4.69 1.67", "Se 1.60 4.72 -1.66", "Mo -1.64 -2.87 -0.22", "Se 0.00 -3.60 1.52", "Se 0.00 -3.86 -1.82", "Mo 1.64 -2.87 -0.22", "Se 3.23 -3.72 1.55", "Se -3.23 -3.72 1.55", "Se -4.89 -0.96 1.59", "Se -4.98 -0.91 -1.75", "Mo -3.33 0.01 -0.14", "Se -1.61 -0.85 -1.65"], "top_of_the_path": ["Zn 0.00 0.20 -0.32", "Mo 3.35 0.00 -0.14", "Se 4.90 -0.96 1.59", "Se -3.29 1.81 1.62", "Se -3.24 1.97 -1.70", "Se 1.64 -0.84 -1.70", "Mo -1.62 2.82 0.02", "Se 0.00 1.58 1.55", "Se -1.66 4.69 1.68", "Se -1.60 4.70 -1.65", "Mo 1.62 2.82 0.02", "Se 3.29 1.81 1.62", "Se 3.24 1.97 -1.70", "Se 1.66 4.69 1.68", "Se 1.60 4.70 -1.65", "Mo -1.66 -2.84 -0.21", "Se 0.00 -3.59 1.52", "Se 0.00 -3.83 -1.81", "Mo 1.66 -2.84 -0.21", "Se 3.24 -3.72 1.55", "Se -3.24 -3.72 1.55", "Se -4.90 -0.96 1.59", "Se -5.00 -0.92 -1.75", "Mo -3.35 0.00 -0.14", "Se -1.64 -0.84 -1.70"]}, "run_times": ["relaxation with r²SCAN+rVV10 in our DFT code (3 atoms): 7 s on 8 vCPUs (AMD EPYC).", "starting structures, relaxed by the learned potential PET-MAD-S 1.6 (77 atoms): 65 s on 4 vCPUs (AMD EPYC).", "r²SCAN+rVV10 relaxations in our DFT code, with searches for lower electronic states, 34 runs (77 to 78 atoms): 201 to 2,074 s each on 16 vCPUs (AMD EPYC, Intel Xeon).", "a search for resting places and paths, by the learned potential PET-MAD-S 1.6 (78 atoms): 426 s on 8 vCPUs (Intel Xeon).", "r²SCAN+rVV10 climbing elastic band in our DFT code, with a search for lower electronic states at its top, 4 runs (78 atoms): 2,705 to 3,838 s each on 16 vCPUs (AMD EPYC, Intel Xeon).", "single points in our DFT code, with searches for lower electronic states, by r²SCAN+rVV10, rev-vdW-DF2, RPBE, 5 runs (1 to 78 atoms): 27 to 3,452 s each on 16 vCPUs (AMD EPYC, Intel Xeon).", "HSE06+rVV10 single point in our DFT code, started from r²SCAN+rVV10's, with searches for lower electronic states, 3 runs (78 atoms): 104 to 131 s each on one H100.", "single points in our DFT code, with searches for lower electronic states, by r²SCAN+rVV10 (77 atoms): 618 s on 16 vCPUs (AMD EPYC).", "HSE06+rVV10 single point in our DFT code, started from r²SCAN+rVV10's, with searches for lower electronic states, 2 runs (1 to 77 atoms): 12 to 182 s each on one H200.", "r²SCAN+rVV10 relaxation of the solid metal in our DFT code (2 atoms): 20 s on 8 vCPUs (AMD EPYC)."]}